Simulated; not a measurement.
{"formula": "Ti2MoCu", "space_group": "P4/mmm", "property": "optical response and colour of a metal", "method": {"name": "r²SCAN", "program": "dft", "known_error": "In our tests on 21 metals, its reflectance near 633 nm missed the measured one by 4 percentage points in the median, but by 19 to 28 in copper, TiN and AuAl₂, and in an earlier test by 38 in VN."}, "notes": ["The spectrum is that of independent particles, without local fields or spin–orbit coupling. The free electrons' damping isn't calculated, but taken as 0.1 eV. The transitions between bands are smeared by 0.1 eV, and their lifetimes, which would smooth peaks and dips, are left out.", "A reflectance is a flat surface's at normal incidence, and the colour is that of its mirror reflection in daylight. They and ε are means over polarisations. The film is free-standing and has that mean ε, and the sunlight is AM1.5G. The sphere is far smaller than the wavelength, and a value for a range is a mean over photon energy.", "r²SCAN puts the filled d bands of Cu too high, so any transitions from them begin too low, in a true metal by some tenths of an eV.", "The lowest plasmon is taken as the first energy at which ε₁ rises through zero with an ε₂ under 2, or under 5 if that zero is sharp. The strongest peak of energy loss can lie far higher. Over 8 eV ε₁ often grazes zero, so the plasmon can be many eV wide, and another zero could have counted. Its energy hasn't been tested against measurement."], "structure": {"cell": {"a": 3.177, "c": 5.97}, "sites": [["Ti", "2g", 0, 0, 0.2443], ["Mo", "1c", 0.5, 0.5, 0], ["Cu", "1d", 0.5, 0.5, 0.5]], "relaxed_in": "r²SCAN", "starting_structure": "a calculated one from the Open Quantum Materials Database"}, "values": {"unscreened_plasma_energy_of_free_electrons_eV": 4.75, "least_unscreened_plasma_energy_over_polarisations_eV": 4.61, "polarisation_of_plasmon_and_onset": "none, as they are those of the mean ε", "lowest_plasmon_eV": 13.67, "interband_onset_eV": null, "reflectance_percent": {"450 nm": 58, "550 nm": 57, "633 nm": 56, "650 nm": 56}, "permittivity_at_633_nm": {"ε1": 5.6, "ε2": 27}, "interband_ε2": {"0.5 eV": 79, "0.75 eV": 51, "1 eV": 27, "1.25 eV": 22, "1.5 eV": 21, "2 eV": 27, "3 eV": 18, "5 eV": 13}, "colour_CIELAB": {"L*": 80, "a*": -1, "b*": -1, "C*": 1}, "sunlight_absorbed_by_an_opaque_piece_percent": 40, "daylight_through_a_10_nm_film_percent": 16, "width_of_hyperbolic_range_eV": 0.0, "absorption_of_a_small_sphere_in_water_um2_per_um3": {"400 to 700 nm": 11, "700 to 1350 nm": 5.3}, "mean_interband_ε2_from_800_to_2500_nm": 36}, "ground_state": {"method": "r²SCAN", "program": "dft", "energy_above_hull_meV_per_atom": 8, "magnetic_order": "none"}, "notes_on_the_results": {"notes": ["The free electrons' plasma energy is 4.75 eV (4.8 across c and 4.6 along c). The mean ε₁ first rises through zero at 1.36 eV, but with an ε₂ of 22 that is too damped to count as a plasmon. The lowest zero that is sharp, or has little loss, is the plasmon at 13.67 eV.", "Up to 8 eV, the mean ε₂ of the transitions between bands has a local peak of 27 at 2.1 eV. It is already over 1 at 0.3 eV, the lowest energy that is looked at, so no onset is given. A clear window, in which it stays under 1 just above the plasmon, is looked for only where the plasmon lies under 5 eV.", "Between 0.5 and 5 eV, a small sphere of it in water absorbs with its most prominent peak at 1.44 eV, where its cross-section for each volume is 7.3 μm² per μm³ and ε is 0.17 + 14i for the polarisation that absorbs most. By 5 eV that cross-section has risen further, to 40. The sphere's plasmon needs ε₁ near −3.5 and a small ε₂.", "From 3.03 eV to 3.38 eV, ε₁ is negative for one polarisation and positive for another, and that is the widest of several such stretches. But to count as hyperbolic it has to be larger in size than ε₂ in both, and no such range is 0.05 eV wide. Within that stretch it comes nearest at 3.16 eV, where ε is −3.1 + 15i across c and 0.72 + 19i along c."]}, "run_times": {"this_property": ["r²SCAN single point with independent-particle optics (4 atoms, 968 k-points, 35 empty bands, k·p interpolation between the k-points): 4.4 min on 4 vCPUs (AMD EPYC)."]}}